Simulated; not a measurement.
{"formula": "Fr2NbTe3O12", "space_group": "R-3m", "property": "relaxed structure and formation energy", "method": {"name": "r²SCAN", "program": "our DFT code", "known_error": "On oxides and halides in our tests, it missed measured formation enthalpies by 0.07 eV per atom and volumes by 1% on average."}, "notes": ["A learned potential took the relaxation's first steps, and DFT finished it. No distortion of lower symmetry was looked for, except any that an order of spins or orbitals brings, so the crystal may be unstable against one.", "The values with spin–orbit coupling rest on a further run, with no atom moved. All the others leave it out. In our tests on six compounds, our DFT code and VASP differed by 0.01 eV per atom on average in the coupling's effect on the formation energy.", "The hull is built from a list of measured and predicted phases of these elements, in the same method. Most of those were relaxed by a learned potential and then loosely by DFT, which in a few left the potential's cell as it was.", "The states at the Fermi level are averaged over about 0.1 eV.", "A label such as O1 counts that element's sites, in the structure's order.", "Our list of phases has no other structure of this formula, so none was compared.", "Nearly all the compounds of Fr from which the hull is built are copies of like elements' compounds, so a missing competing phase is likelier than usual.", "Francium has no stable isotope, so this crystal is radioactive."], "caution": "Some of these results are doubtful; see the notes after them.", "structure": {"cell": {"a": 7.34, "c": 18.028}, "sites": [["Fr", "6c", 0, 0, 0.3733], ["Nb", "3a", 0, 0, 0], ["Te", "9d", 0.5, 0, 0.5], ["O", "18h", 0.1282, 0.8718, 0.9371], ["O", "18h", 0.1287, 0.8713, 0.189]], "relaxed_in": "r²SCAN", "before_relaxation": {"source": "a guess, made by putting other elements into another crystal's structure, with its cell estimated from like compounds, by learned potentials and a fit to DFT's volumes", "space_group": "R-3m", "cell": {"a": 7.382, "c": 18.149}, "sites": [["Fr", "6c", 0, 0, 0.3709], ["Nb", "3a", 0, 0, 0], ["Te", "9d", 0.5, 0, 0.5], ["O", "18h", 0.1275, 0.8725, 0.9368], ["O", "18h", 0.1301, 0.8699, 0.1904]]}}, "values": {"formation_energy_eV_per_atom": -1.65, "energy_above_hull_meV_per_atom": 0, "band_gap_eV": 0.0, "states_at_fermi_level_per_eV_per_atom": 0.18, "unenhanced_sommerfeld_coefficient_mJ_per_K2_per_mol_of_atoms": 0.42, "density_g_per_cm3": 6.6, "volume_Å3_per_atom": 15.58, "magnetic_order": "none", "formation_energy_with_spin_orbit_eV_per_atom": -1.638, "band_gap_with_spin_orbit_eV": 0.0, "states_at_fermi_level_with_spin_orbit_per_eV_per_atom": 0.18, "dimensions_of_bonding": 3, "is_polar": false, "nearest_neighbours_Å": {"Te–O": 1.93, "Nb–O": 1.99, "Fr–O": 3.2}, "neighbours": {"Fr": "18 O (6 at 3.20 to 3.21 and 12 at 3.70 to 3.74 Å)", "Nb": "6 O at 1.99 Å [NbO₆ octahedron]", "Te": "6 O (2 at 1.93 and 4 at 1.97 Å) [TeO₆ octahedron]", "O1": "1 Te at 1.93 Å, 1 Nb at 1.99 Å (Te–O–Nb 139°) and 3 Fr (1 at 3.20 and 2 at 3.73 Å)", "O2": "2 Te at 1.97 Å (138° apart) and 3 Fr (1 at 3.21, 1 at 3.70 and 1 at 3.74 Å)"}, "lowest_mixture_of_other_formulas": [{"formula": "FrTe2O6", "space_group": "R-3m", "share_of_atoms": 0.75, "formation_energy_eV_per_atom": -1.271, "structure_is_by_analogy": true}, {"formula": "Fr2Nb4O11", "space_group": "Pnna", "share_of_atoms": 0.236, "formation_energy_eV_per_atom": -2.831, "structure_is_by_analogy": true}, {"formula": "O2", "space_group": "C2/m", "share_of_atoms": 0.014, "formation_energy_eV_per_atom": -0.028, "structure_is_from": "the Materials Project"}], "energy_above_that_mixture_meV_per_atom": -28}, "notes_on_the_results": {"notes": ["Through its 6 O, Nb shares corners with 6 Te. Through its 6 O, Te shares corners with 2 Nb and 4 Te (Te–O–Te 138°). That count leaves out Fr.", "The formation energy is relative to bcc Fr (a calculated form, as the solid has never been made), bcc Nb, trigonal Te and O₂ molecules.", "The relaxed crystal is itself among the listed phases, one built by analogy with a form of Cs₂NbTe₃O₁₂.", "No lower state came from starting with parallel spins.", "Its Fermi level lies about 1.0 eV above a gap of about 1.8 eV, with 1 electron between them for every 18 atoms.", "By the formula's charges, its Te has a partly filled s shell, so in the real crystal those ions may split into two valences and open a gap. In our tests BaBiO₃, SrBiO₃ and BiO₂ were metals with one Bi site, but had gaps in lower forms with two."]}, "run_times": {"relaxation_and_ground_state": ["The learned potential PET-MAD, first guess at the structure, which DFT may not use (18 atoms): 11 s on 4 vCPUs (AMD EPYC).", "Our DFT code, r²SCAN single point, 4 runs (18 atoms): from 16 s (98 k-points, light settings) to 97 s (98 k-points, spin-polarised, light settings) on 4 vCPUs (Intel Xeon), summing to 3.2 min.", "Our DFT code, r²SCAN single point (18 atoms, 7×7×7 k-mesh): 13 s on 16 vCPUs (Intel Xeon).", "Our DFT code, r²SCAN relaxation (18 atoms, 5×5×5 k-mesh, 6 steps): 38 s on 16 vCPUs (Intel Xeon).", "Our DFT code, r²SCAN single point with band energies (18 atoms, 196 k-points, bands at 101 k-points): 21 s on 16 vCPUs (Intel Xeon).", "Our DFT code, r²SCAN single point with density of states (18 atoms, 4×4×4 k-mesh, 8×8×8 k-mesh for the density of states): 15 s on 16 vCPUs (Intel Xeon).", "Our DFT code, r²SCAN+SOC single point with density of states (18 atoms, 4×4×4 k-mesh, 8×8×8 k-mesh for the density of states): 1.8 min on 16 vCPUs (AMD EPYC).", "Together these used 66 vCPU-minutes."]}}